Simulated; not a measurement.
{"formula": "Ca3Cu2O5", "space_group": "Immm", "property": "orbital make-up of the electronic states", "method": {"name": "r²SCAN, with Löwdin's projections of the states", "program": "our DFT code", "known_error": "In our tests on 61 crystals, our DFT code and VASP agreed within 0.05 eV on a centre and 1 point on a share nine times in ten, but another choice of orbitals often changes a share by 10 to 60% of itself, and typically moves a centre by 0.1 eV, or by 0.3 for an early metal's d and 0.7 for a metal's p."}, "notes": ["Our DFT code projects the states on free atoms' orbitals, made orthogonal by Löwdin's method, and our own script averages over energy, so counts and shares are approximate.", "A shell's centre is the mean energy of the middle 80% of its filled states, over all its element's atoms, and its marks are the means around their 10% and 90% points. Its count includes its share of the bonds, so a formally empty shell has one too.", "What a shell has below the lowest energy that is counted, as in the 2s bands of N, O and F, is left out, so its count can be short.", "Energies are from the valence-band top, and states are counted down to −12 eV. A shell may have gaps between its marks, so its centre is a mean and needn't be a level. Weight in a distant band can pull a mark far out, and the centre too.", "The shares of the highest filled and the lowest empty state are means over any states that are degenerate with them. Those within 0.3 eV can differ, since a flatter band nearby can outweigh that state.", "The rest of the states lies in shells that aren't named, such as most elements' outer s, or in no orbital, as between the atoms. Most metals' empty p shells aren't projected on, so their neighbours' counts and shares take in part of that weight.", "The empty d shell of Ca is projected on for the shares, and not for the counts.", "The d shell of Ca is wide enough to take in part of the neighbours' states, so its weight in the filled states can be too high.", "The remaining notes are on the crystal's structure and ground state.", "r²SCAN can choose the wrong magnetic order, or give one to a crystal that really has none."], "caution": "The crystal's structure or ground state is in some doubt; see the notes after the results.", "values": {"filled_shells": {"Cu 3d": {"electrons_per_atom": 9.3, "centre_eV": -2.93, "lower_mark_eV": -5.0, "upper_mark_eV": -1.2}, "O 2p": {"electrons_per_atom": 5.3, "centre_eV": -2.96, "lower_mark_eV": -5.3, "upper_mark_eV": -1.1}}, "shares_within_0.3_eV_of_the_valence_band_top_percent": {"O 2p": 55, "Cu 3d": 37, "Ca 3d": 2, "the rest": 6}, "shares_within_0.3_eV_of_the_conduction_band_bottom_percent": {"Cu 3d": 54, "O 2p": 33, "Ca 3d": 2, "the rest": 11}, "shares_of_the_highest_filled_state_percent": {"O 2p": 58, "Cu 3d": 35, "Ca 3d": 1, "the rest": 5}, "shares_of_the_lowest_empty_state_percent": {"Cu 3d": 55, "O 2p": 30, "Ca 3d": 2, "the rest": 13}}, "structure": {"cell": {"a": 3.215, "b": 3.803, "c": 19.792}, "sites": [["Ca", "2a", 0, 0, 0], ["Ca", "4i", 0, 0, 0.1879], ["Cu", "4i", 0, 0, 0.4024], ["O", "2c", 0.5, 0.5, 0], ["O", "4i", 0, 0, 0.3046], ["O", "4j", 0.5, 0, 0.0962]], "relaxed_in": "r²SCAN", "starting_structure": "a calculated one, made by putting other elements into a structure from the Materials Project or the Crystallography Open Database and relaxing it with the learned potential PET-OMat"}, "ground_state": {"method": "r²SCAN", "program": "our DFT code", "energy_above_hull_meV_per_atom": 4, "magnetic_order": "antiferromagnetic"}, "notes_on_the_results": {"notes": ["The remaining notes are on the crystal's structure and ground state.", "Without a U, the gap in r²SCAN of a compound with moments on an open d shell can be several times too narrow."]}, "run_times": {"this_property": ["Our DFT code, r²SCAN single point with density of states, 2 runs (20 atoms, 6×6×6 k-mesh, 1,584-point k-mesh for the density of states, spin-polarised): 58 s to 1.8 min each on 16 vCPUs.", "Of these, the runs added for the analysis of the shells used 29 vCPU-minutes.", "Of these, the runs added for the analysis of the band edges used 15 vCPU-minutes."]}}